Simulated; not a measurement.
{"formula": "Tl2PbThSe4", "space_group": "P2/m", "property": "orbital make-up of the electronic states", "method": {"name": "r²SCAN+rVV10, with Löwdin's projections of the states", "program": "our DFT code", "known_error": "In our tests on 61 crystals, our DFT code and VASP agreed within 0.05 eV on a centre and 1 point on a share nine times in ten, but another choice of orbitals often changes a share by 10 to 60% of itself, and typically moves a centre by 0.1 eV, or by 0.3 for an early metal's d and 0.7 for a metal's p."}, "notes": ["Our DFT code projects the states on free atoms' orbitals, made orthogonal by Löwdin's method, and our own script averages over energy, so counts and shares are approximate.", "A shell's centre is the mean energy of the middle 80% of its filled states, over all its element's atoms, and its marks are the means around their 10% and 90% points. Its count includes its share of the bonds, so a formally empty shell has one too.", "Energies are from the valence-band top, and states are counted down to −12 eV, or −17 for Tl 6s, Tl 6p, Pb 6s, Pb 6p, Th 6d and Se 4p. A shell may have gaps between its marks, so its centre is a mean and needn't be a level. Weight in a distant band can pull a mark far out, and the centre too.", "The shares of the highest filled and the lowest empty state are means over any states that are degenerate with them. Those within 0.3 eV can differ, since a flatter band nearby can outweigh that state.", "In reality the 5f states of Th are much changed by spin–orbit coupling and by correlation, which are left out, so their figures are only a rough guide.", "The rest of the states lies in shells that aren't named, such as most elements' outer s, or in no orbital, as between the atoms. Most metals' empty p shells aren't projected on, so their neighbours' counts and shares take in part of that weight.", "The d shell of Th is wide enough to take in part of the neighbours' states, so its weight in the filled states can be too high.", "The f shell of Th is empty in the free atom, so its count is mixed in from other states, and its weight in the filled states depends much on the projection.", "r²SCAN puts the empty f levels of Th too low, so their share of the lowest empty states can be too high.", "The remaining notes are on the crystal's structure and ground state.", "Without spin–orbit coupling, the gap in r²SCAN+rVV10 of a compound of Pb, Bi or Po can be far wider than the real one, as it is in PbTe and Bi₂Te₃.", "With spin–orbit coupling a gap in r²SCAN+rVV10 is usually too narrow, so it needn't be nearer the real one than the gap without."], "values": {"filled_shells": {"Tl 6s": {"electrons_per_atom": 1.9, "centre_eV": -4.75, "lower_mark_eV": -6.0, "upper_mark_eV": -1.1}, "Tl 6p": {"electrons_per_atom": 0.9, "centre_eV": null, "lower_mark_eV": null, "upper_mark_eV": -1.5}, "Pb 6s": {"electrons_per_atom": 1.9, "centre_eV": -7.19, "lower_mark_eV": -9.2, "upper_mark_eV": -1.2}, "Pb 6p": {"electrons_per_atom": 1.6, "centre_eV": null, "lower_mark_eV": null, "upper_mark_eV": -1.8}, "Th 6d": {"electrons_per_atom": 2.3, "centre_eV": null, "lower_mark_eV": null, "upper_mark_eV": -1.2}, "Th 5f": {"electrons_per_atom": 0.6, "centre_eV": -1.71, "lower_mark_eV": -3.2, "upper_mark_eV": -0.8}, "Se 4p": {"electrons_per_atom": 4.5, "centre_eV": -2.37, "lower_mark_eV": -4.4, "upper_mark_eV": -1.0}}, "shares_within_0.3_eV_of_the_valence_band_top_percent": {"Se 4p": 60, "Tl 6s": 17, "Pb 6s": 9, "Th 6d": 6, "Th 5f": 3, "Pb 6p": 2, "Tl 6p": 2, "the rest": 2}, "shares_within_0.3_eV_of_the_conduction_band_bottom_percent": {"Tl 6p": 33, "Th 5f": 17, "Th 6d": 16, "Pb 6p": 14, "Se 4p": 6, "the rest": 13}, "shares_of_the_highest_filled_state_percent": {"Se 4p": 66, "Tl 6s": 17, "Pb 6s": 10, "Th 5f": 5, "Tl 6p": 1, "the rest": 2}, "shares_of_the_lowest_empty_state_percent": {"Tl 6p": 41, "Pb 6p": 26, "Th 5f": 10, "Se 4p": 7, "the rest": 15}}, "structure": {"cell": {"a": 7.525, "b": 4.34, "c": 7.965, "beta": 107.95}, "sites": [["Tl", "1a", 0, 0, 0], ["Tl", "1e", 0.5, 0.5, 0], ["Pb", "1f", 0, 0.5, 0.5], ["Th", "1g", 0.5, 0, 0.5], ["Se", "2m", 0.2565, 0, 0.7173], ["Se", "2n", 0.2753, 0.5, 0.2865]], "relaxed_in": "r²SCAN+rVV10", "starting_structure": "a calculated one from the Alexandria database"}, "ground_state": {"method": "r²SCAN+rVV10", "program": "our DFT code", "energy_above_hull_meV_per_atom": 7, "magnetic_order": "none"}, "notes_on_the_results": {"notes": ["Part of Tl 6p lies far down, among the s bands, which pull its lower mark down to −12.6 eV, and can pull its centre too, which comes out at −4.27 eV, so neither is given as a value.", "Part of Pb 6p lies far down, among the s bands, which pull its lower mark down to −11.5 eV, and can pull its centre too, which comes out at −3.73 eV, so neither is given as a value.", "Part of Th 6d lies far down, among the s bands, which pull its lower mark down to −12.1 eV, and can pull its centre too, which comes out at −3.76 eV, so neither is given as a value.", "These states are calculated without spin–orbit coupling, which would split Pb 6p, Se 4p, Th 5f, Th 6d and Tl 6p."]}, "run_times": {"this_property": ["Our DFT code, r²SCAN+rVV10 single point with density of states (8 atoms, 96 k-points, 832-point k-mesh for the density of states): 45 s on 16 vCPUs (Intel Xeon)."]}}